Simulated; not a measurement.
{"title": "Diffusion of Ca through Os, by vacancies", "series": ["Ca in elemental metals, on the host's site", "Guests in Os, on the host's site"], "method": "Plane-wave PAW DFT in our DFT code, in a neutral periodic cell of the ideal crystal, of fixed size, at 0 K, with no zero-point energy or spin–orbit coupling. The learned potential PET-OMat-S 1.0 proposed starting structures, and gives none of the values. r²SCAN relaxed them with quicker settings: a 3×3×2 k-mesh, a smearing of 0.2 eV, coarser grids, larger cores for a host's late metals, and plane waves that fade out around 390 eV. r²SCAN's energies are single points at those structures, on a 6×6×5 mesh (interpolated from a coarser one) with that cutoff at 570 eV and a search for lower electronic and magnetic states, and are extrapolated from a smearing of 0.1 eV to none. PBEsol, RPBE and optB86b-vdW gave single points on the coarse mesh, with spin only where r²SCAN has moments and with those structures stretched to each one's own lattice, and take r²SCAN's correction for the mesh.", "search": "The potential found 7 forms and tried 37 paths between them. r²SCAN then made 8 relaxations, screened the saddles that could matter by single points, and made 5 climbing-image elastic bands, from bent starts. No saddle's vibrations were calculated. The search allows one vacancy, within 4.9 Å of the guest, and at most one host atom on a wrong site, so it leaves out clusters of vacancies. This is diffusion through the perfect lattice, while in a real film grain boundaries are often much faster.", "definitions": "The migration barrier is the highest saddle of the lowest path found on which the guest can travel without end, over the defect's lowest form. The pair has to travel as a whole, so the vacancy must also get round the guest, or leave it and come back. A binding energy is positive where the two attract. The activation energies are the highest saddle over the lone guest on its site, with and without the cost of making the vacancy, and hold at low temperature while few guests are paired. But where a vacancy costs less than the binding energy, most guests on these sites are paired in equilibrium, so the one with equilibrium vacancies counts from the pair, and equals the migration barrier. Clusters aren't allowed for. A guest that prefers another sort of site has to pay that difference too. A removed host atom joins the host. A relaxation volume is by how much the defect would swell the crystal at a fixed shape (which the bulk modulus also assumes), and directions are on the conventional cell's three axes.", "known_errors": "Against measurements, the main method's activation energies were 7% off on average (0.23 eV, and at worst 32% too low, for Pt in Pt) for self-diffusion in 9 metals, and 6% off on average (0.22 eV, and at worst 17% too high, for Al in Zr) for 14 solutes in Ni, W, Ti and Zr. Differences between guests in one host were off by 0.28 eV, which is 74% of their mean size, and 10 of the 11 over 0.3 eV had the right sign. That misses our mark for the differences. The barrier wasn't checked apart from the other terms. In tests, a final mesh 1.6 times as dense moved 9 barriers by 0.01 eV on average (0.4% of their size, and 0.03 eV at most), and 21 vacancies' formation energies by 0.03 eV on average (1.4% of their size, and 0.13 eV at most). Cells of twice the size moved 14 barriers by 0.09 eV on average (3.0% of their size, and 0.39 eV at most), and 12 vacancies' formation energies by 0.07 eV on average (2.3% of their size, and 0.29 eV at most). VASP in our DFT code's place moved 7 barriers by 0.01 eV on average (0.3% of their size, and 0.02 eV at most), and 4 vacancies' formation energies by 0.01 eV on average (0.3% of their size, and 0.02 eV at most). The search can miss a lower path or form. Of 53 routes that a test searched again, twice as hard and with other potentials, 4 ended with a saddle or a resting form over 0.1 eV lower, and 2 with one that much higher, by up to 23% of the barrier. Binding energies are less sure in proportion. The denser mesh moved 7 of them by 0.03 eV on average (9% of their size, and 0.06 eV at most), and the larger cells moved 10 by 0.04 eV (10%, and 0.14 eV at most).", "host": {"name": "Os", "structure": "hexagonal close-packed", "space_group": "P6_3/mmc (194)", "r²SCAN lattice constants, Å": [2.738, 2.738, 4.318], "r²SCAN bulk modulus, GPa": 427, "supercell": "96 sites, at least 10.95 Å from their images"}, "values": {"migration barrier, eV": {"r²SCAN": 3.05, "PBEsol": 3.1, "RPBE": 2.84, "optB86b-vdW": 2.94}, "vacancy's formation energy, eV": {"r²SCAN": 3.27, "PBEsol": 3.48, "RPBE": 3.08, "optB86b-vdW": 3.31}, "activation energy with equilibrium vacancies, eV": {"r²SCAN": 5.45, "PBEsol": 5.73, "RPBE": 5.08, "optB86b-vdW": 5.45}, "binding energy of the lowest pair, eV": {"r²SCAN": 0.87, "PBEsol": 0.86, "RPBE": 0.84, "optB86b-vdW": 0.8}, "activation energy at a fixed concentration of vacancies, eV": {"r²SCAN": 2.18, "PBEsol": 2.25, "RPBE": 2.01, "optB86b-vdW": 2.15}, "r²SCAN binding energy of a pair 4.74 Å apart, partly with the quicker settings, eV": 0.04, "the path's highest hop that moves the guest": {"in which": "the guest moves 1.99 Å", "its top over the lowest pair, eV": {"r²SCAN": 0.61, "PBEsol": 0.6, "RPBE": 0.58, "optB86b-vdW": 0.63}}, "directions": "That barrier is for travel within the (0 0 1) plane or any equivalent. A vacancy that goes further than 4.9 Å from the guest wasn't tried, and might open more directions at that barrier.", "migration barrier in all three dimensions (an upper bound), eV": {"r²SCAN": 3.2, "PBEsol": 3.27, "RPBE": 3.0, "optB86b-vdW": 3.08}, "agreement": "r²SCAN, PBEsol, RPBE and optB86b-vdW put the migration barrier from 2.84 to 3.10 eV, a spread of 9% of r²SCAN's value."}, "rates": {"about": "Each is log₁₀ of a rate in s⁻¹, as ν exp(−E/kT) with that functional's energy. ν is 3.3 THz, the frequency in a sine-shaped well of the limiting hop's r²SCAN height, length and mass. That leaves out the entropy and the number of equivalent hops, which can add two or more decades, and an error of 0.1 eV is 0.75 decades at 400 °C.", "one pair's passages over the highest saddle": {"100 °C": {"r²SCAN": -28.6, "PBEsol": -29.4, "RPBE": -25.9, "optB86b-vdW": -27.2}, "400 °C": {"r²SCAN": -10.3, "PBEsol": -10.7, "RPBE": -8.8, "optB86b-vdW": -9.5}, "800 °C": {"r²SCAN": -1.8, "PBEsol": -2.1, "RPBE": -0.8, "optB86b-vdW": -1.3}}, "one guest atom's, with equilibrium vacancies": {"100 °C": {"r²SCAN": -61.1, "PBEsol": -64.8, "RPBE": -56.1, "optB86b-vdW": -61.1}, "400 °C": {"r²SCAN": -28.3, "PBEsol": -30.4, "RPBE": -25.5, "optB86b-vdW": -28.3}, "800 °C": {"r²SCAN": -13.1, "PBEsol": -14.4, "RPBE": -11.3, "optB86b-vdW": -13.1}}}, "the lowest form, in r²SCAN": {"form": "The guest is on a site of Os, 0.39 Å from its centre. Empty site: Os (2.3 Å from the guest).", "guest's nearest atoms' distances, Å": {"Os": [2.67, 2.67, 2.68, 2.68, 2.82, 2.82, 2.88, 2.99, 2.99, 3.02, 3.02]}, "guest's Bader charge, e": 1.19, "guest's Bader volume, Å³": 10.2, "guest's moment, μB": 0.0, "relaxation volume, Å³": 2.9, "atoms around the guest (x y z from it, Å)": "Os -0.26 1.80 1.96; Os -1.68 -0.68 1.96; Os 1.24 -2.35 -0.37; Os 2.66 0.10 -0.37; Os 1.20 2.54 -0.31; Os -1.60 -2.31 -0.31; Os 1.20 -0.69 -2.53; Os -1.58 2.51 -0.31; Os -2.97 0.11 -0.31; Os -1.57 -0.68 -2.50; Os -0.20 1.69 -2.50"}, "the highest saddle, in r²SCAN": {"on a hop in which": "an atom of Os moves 2.62 Å", "that atom's nearest atoms' distances, Å": {"Os": [2.43, 2.46, 2.47, 2.55, 2.83, 2.83, 2.87, 2.87]}, "guest's nearest atoms' distances, Å": {"Os": [2.68, 2.68, 2.7, 2.73, 2.78, 2.78, 2.92, 2.92, 2.96, 2.97, 3.05, 3.34]}, "guest's Bader charge, e": 1.17, "guest's Bader volume, Å³": 10.0, "guest's moment, μB": 0.0, "relaxation volume, Å³": 6.2, "atoms around the guest (x y z from it, Å)": "Os 1.05 -0.90 2.30; Os 1.05 -0.90 -2.30; Os 1.06 2.48 0.00; Os 1.02 -2.53 0.00; Os -0.37 1.61 2.24; Os -0.37 1.61 -2.24; Os -1.72 -0.81 2.22; Os -1.72 -0.81 -2.22; Os -1.75 2.38 0.00; Os -1.73 -2.41 0.00; Os -3.05 -0.02 0.00; Os 3.17 1.05 0.00"}, "path": {"about": "Energies here are r²SCAN's with the quicker settings, over form A, which is the lowest with the final ones. These hops can be repeated without end, and each round advances the guest by 2.37 Å along [1 -1 0] on average.", "forms": {"A": {"energy, eV": 0.0, "form": "The guest is on a site of Os, 0.39 Å from its centre. Empty site: Os (2.3 Å from the guest)."}, "B": {"energy, eV": 0.18, "form": "The guest is on a site of Os, 0.37 Å from its centre. Empty site: Os (2.4 Å from the guest)."}, "C": {"energy, eV": 0.83, "form": "The guest is on a site of Os, 0.02 Å from its centre. Empty site: Os (4.7 Å from the guest)."}, "D": {"energy, eV": 0.85, "form": "The guest is on a site of Os, 0.01 Å from its centre. Empty site: Os (4.7 Å from the guest)."}}, "hops": [{"from": "B", "to": "C", "in which": "an atom of Os moves 2.62 Å", "top, eV": 3.13}, {"from": "C", "to": "B", "in which": "an atom of Os moves 2.62 Å", "top, eV": 3.13}, {"from": "B", "to": "D", "in which": "an atom of Os moves 2.64 Å", "top, eV": 3.08}, {"from": "D", "to": "B", "in which": "an atom of Os moves 2.64 Å", "top, eV": 3.08}, {"from": "B", "to": "B", "in which": "the guest moves 1.99 Å", "top, eV": 0.67}]}, "run_times": ["r²SCAN relaxation of the perfect supercell, in our DFT code (96 atoms): 90 s on 16 vCPUs (AMD EPYC).", "r²SCAN single points at the full cutoff, on the fine mesh with a search for lower electronic states, and on the coarse mesh, in our DFT code, 2 runs (95 to 96 atoms): 1,422 to 1,762 s each on 16 vCPUs (AMD EPYC).", "single points in PBEsol, RPBE, optB86b-vdW, in our DFT code, 2 runs (95 to 96 atoms): 238 to 382 s each on 8 vCPUs (AMD EPYC).", "relaxations of a reference crystal or molecule in each functional, in our DFT code, 4 runs (2 to 4 atoms): 12 to 20 s each on 8 vCPUs (AMD EPYC, AMD EPYC 9755, Intel Xeon Platinum 8488C).", "a search for forms and paths with the learned potential PET-OMat-S 1.0, which only proposes structures (95 atoms): 152 s on 8 vCPUs (Intel Xeon).", "a stretch of the search for the lowest path, which is many r²SCAN relaxations and elastic bands, in our DFT code (95 atoms): 110 s on one H100.", "r²SCAN single points at the full cutoff, on the fine mesh with a search for lower electronic states, and on the coarse mesh, in our DFT code, 6 runs (95 to 96 atoms): 41 to 77 s each on one H100.", "single points in PBEsol, RPBE, optB86b-vdW, in our DFT code, 2 runs (95 to 96 atoms): 15 to 74 s each on one H100.", "a search for single sites' forms with the learned potential PET-OMat-S 1.0, which only proposes structures, 2 runs (95 to 96 atoms): 44 to 122 s each on 4 vCPUs (AMD EPYC).", "r²SCAN relaxations of one site, in our DFT code, 2 runs (95 to 96 atoms): 135 to 212 s each on 8 vCPUs (AMD EPYC, AMD EPYC 9755)."]}